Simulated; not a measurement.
{"formula": "TaMn2Pt8", "space_group": "C2/m", "property": "relaxed structure and formation energy", "method": {"name": "r²SCAN", "program": "our DFT code", "known_error": "On magnetic metals in our tests, it missed measured formation enthalpies by 0.08 eV per atom and volumes by 2% on average. Its competing phases and elements may have used any of our builds. Put on one zero, their energies agreed within 0.13 meV per atom in nine of ten, but about one magnetic run in fifty ended in another state."}, "notes": ["A learned potential took the relaxation's first steps, and DFT finished it. No distortion of lower symmetry was looked for, except any that an order of spins or orbitals brings, so the crystal may be unstable against one.", "The values with spin–orbit coupling rest on a further run, with no atom moved and the spins started along c. All the others leave it out. In our tests on six compounds, our DFT code and VASP differed by 0.01 eV per atom on average in the coupling's effect on the formation energy.", "The hull is built from a list of measured and predicted phases of these elements, in the same method. Most of those were relaxed by a learned potential and then loosely by DFT, which in a few left the potential's cell as it was.", "In our tests the cohesive energies of 22 transition metals missed by 0.4 eV per atom on average, and a compound carries its elements' errors in proportion.", "The states at the Fermi level are averaged over about 0.1 eV.", "A label such as Pt1 counts that element's sites, in the structure's order.", "The formation energy is relative to bcc Ta, antiferromagnetic δ-Mn (lower in r²SCAN than its usual form) and fcc Pt.", "Our list of phases has no other structure of this formula, so none was compared.", "r²SCAN can give a metal moments that are too large, or that the real one lacks, and can choose the wrong order."], "values": {"formation_energy_eV_per_atom": -0.579, "energy_above_hull_meV_per_atom": 90, "cohesive_energy_eV_per_atom": 6.02, "band_gap_eV": 0.0, "states_at_fermi_level_per_eV_per_atom": 0.71, "unenhanced_sommerfeld_coefficient_mJ_per_K2_per_mol_of_atoms": 1.68, "density_g_per_cm3": 18.32, "volume_Å3_per_atom": 15.26, "magnetic_order": "antiferromagnetic", "kind_of_order_is_decided_in_this_method": true, "net_moment_μB_per_formula_unit": 0.0, "formation_energy_with_spin_orbit_eV_per_atom": -0.56, "band_gap_with_spin_orbit_eV": 0.0, "states_at_fermi_level_with_spin_orbit_per_eV_per_atom": 0.67, "dimensions_of_bonding": 3, "is_polar": false, "nearest_neighbours_Å": {"Mn–Pt": 2.7, "Pt–Pt": 2.75, "Ta–Pt": 2.75}, "neighbours": {"Ta": "12 Pt (4 at 2.75, 4 at 2.78 and 4 at 2.82 Å) [cuboctahedron]", "Mn": "10 Pt at 2.70 to 2.82 Å and 2 Mn at 2.87 Å [cuboctahedron]", "Pt1": "3 Mn (2 at 2.72 and 1 at 2.76 Å), 1 Ta at 2.75 Å and 8 Pt at 2.75 to 2.94 Å [cuboctahedron]", "Pt2": "3 Mn (1 at 2.71 and 2 at 2.82 Å), 8 Pt at 2.75 to 2.85 Å and 1 Ta at 2.75 Å [cuboctahedron]", "Pt3": "7 Pt at 2.75 to 2.81 Å, 3 Mn (1 at 2.77 and 2 at 2.80 Å) and 2 Ta at 2.78 Å [cuboctahedron]", "Pt4": "1 Mn at 2.70 Å, 9 Pt at 2.76 to 2.85 Å and 2 Ta at 2.82 Å [cuboctahedron]"}, "shortest_distances_of_other_pairs_Å": {"Ta–Mn": 3.92, "Ta–Ta": 3.97}, "lowest_mixture_of_other_formulas": [{"formula": "TaMnPt6", "space_group": "P4/mmm", "share_of_atoms": 0.727, "formation_energy_eV_per_atom": -0.695, "structure_is_by_analogy": true}, {"formula": "Mn3Pt5", "space_group": "Cmmm", "share_of_atoms": 0.182, "formation_energy_eV_per_atom": -0.642, "structure_is_by_analogy": true}, {"formula": "MnPt3", "space_group": "Pm-3m", "share_of_atoms": 0.091, "formation_energy_eV_per_atom": -0.515, "structure_is_from": "the Materials Project"}], "energy_above_that_mixture_meV_per_atom": 90}, "structure": {"cell": {"a": 14.098, "b": 3.965, "c": 6.258, "beta": 106.39}, "sites": [["Ta", "2a", 0, 0, 0], ["Mn", "4i", 0.2765, 0, 0.3614], ["Pt", "4i", 0.0954, 0, 0.4479], ["Pt", "4i", 0.1819, 0, 0.9187], ["Pt", "4i", 0.3634, 0, 0.8168], ["Pt", "4i", 0.4537, 0, 0.2743]], "relaxed_in": "r²SCAN", "before_relaxation": {"source": "a calculated one from the Alexandria database", "space_group": "C2/m", "cell": {"a": 14.175, "b": 3.982, "c": 6.309, "beta": 106.8}, "sites": [["Ta", "2a", 0, 0, 0], ["Mn", "4i", 0.2768, 0, 0.3552], ["Pt", "4i", 0.0986, 0, 0.45], ["Pt", "4i", 0.1814, 0, 0.9163], ["Pt", "4i", 0.3619, 0, 0.8143], ["Pt", "4i", 0.4555, 0, 0.273]]}}, "run_times": {"relaxation_and_ground_state": ["The learned potential PET-OMat, first guess at the structure, which DFT may not use (11 atoms): 12 s on 4 vCPUs (AMD EPYC).", "Our DFT code, r²SCAN single point (11 atoms, 72 k-points, spin-polarised): 29 s on 4 vCPUs (Intel Xeon).", "Our DFT code, r²SCAN single point, 19 runs (spin-polarised): from 8 s (11 atoms, 240 k-points, light settings) to 2.5 min (22 atoms, 320 k-points) on 16 vCPUs, summing to 12 min.", "Our DFT code, r²SCAN relaxation, 3 runs (spin-polarised): from 32 s (11 atoms, 240 k-points, 5 steps) to 68 s (22 atoms, 120 k-points, 6 steps) on 16 vCPUs (Intel Xeon), summing to 2.4 min.", "Our DFT code, r²SCAN single point with band energies (22 atoms, 320 k-points, bands at 232 k-points, spin-polarised): 4.1 min on 16 vCPUs (Intel Xeon).", "Our DFT code, r²SCAN single point with density of states (22 atoms, 54 k-points, 432-point k-mesh for the density of states, spin-polarised): 82 s on 16 vCPUs (Intel Xeon).", "Our DFT code, r²SCAN+SOC single point with density of states (22 atoms, 54 k-points, 432-point k-mesh for the density of states): 5.4 min on 16 vCPUs (Intel Xeon).", "Together these used 6.8 vCPU-hours."]}}